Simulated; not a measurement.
{"formula": "Mn2Rh5GeB2", "space_group": "P4/mbm", "property": "orbital make-up of the electronic states", "method": {"name": "r²SCAN, with Löwdin's projections of the states", "program": "our DFT code", "known_error": "In our tests on 61 crystals, our DFT code and VASP agreed within 0.05 eV on a centre and 1 point on a share nine times in ten, but another choice of orbitals often changes a share by 10 to 60% of itself, and typically moves a centre by 0.1 eV, or by 0.3 for an early metal's d and 0.7 for a metal's p."}, "notes": ["Our DFT code projects the states on free atoms' orbitals, made orthogonal by Löwdin's method, and our own script averages over energy, so counts and shares are approximate.", "A shell's centre is the mean energy of the middle 80% of its filled states, over all its element's atoms, and its marks are the means around their 10% and 90% points. Its count includes its share of the bonds, so a formally empty shell has one too.", "Energies are from the Fermi level, and states are counted down to −12 eV, or −17 for Ge 4s, Ge 4p and B 2p. A shell may have gaps between its marks, so its centre is a mean and needn't be a level. Weight in a distant band can pull a mark far out, and the centre too.", "Densities of states are of both spins, and are converged to about 5%, except beside narrow peaks and in dips. Those at the Fermi level are averaged over about 0.1 eV, so beside a steep edge they take in its tail.", "The rest of the states lies in shells that aren't named, such as most elements' outer s, or in no orbital, as between the atoms. Most metals' empty p shells aren't projected on, so their neighbours' counts and shares take in part of that weight.", "The remaining notes are on the crystal's structure and ground state.", "r²SCAN can give a metal moments that are too large, or that the real one lacks, and can choose the wrong order."], "values": {"filled_shells": {"Mn 3d": {"electrons_per_atom": 5.4, "centre_eV": -3.24, "lower_mark_eV": -4.9, "upper_mark_eV": -1.3}, "Rh 4d": {"electrons_per_atom": 8.3, "centre_eV": -3.34, "lower_mark_eV": -6.1, "upper_mark_eV": -1.2}, "Ge 4s": {"electrons_per_atom": 1.3, "centre_eV": -10.21, "lower_mark_eV": -12.0, "upper_mark_eV": -5.5}, "Ge 4p": {"electrons_per_atom": 2.8, "centre_eV": -4.78, "lower_mark_eV": -7.8, "upper_mark_eV": -1.7}, "B 2p": {"electrons_per_atom": 2.4, "centre_eV": -5.03, "lower_mark_eV": -6.9, "upper_mark_eV": -1.8}}, "states_at_the_fermi_level_per_eV_per_atom": 0.19, "mean_states_per_eV_per_atom_in_ranges_from_the_fermi_level": {"−1.5 to 0 eV": 0.58, "−0.3 to 0 eV": 0.19, "0 to 0.3 eV": 0.23, "0 to 1.5 eV": 0.44}, "shares_at_the_fermi_level_percent": {"Rh 4d": 73, "B 2p": 7, "Mn 3d": 7, "Ge 4p": 4, "the rest": 8}, "states_at_the_fermi_level_per_eV_per_atom_of_its_element": {"Mn 3d": 0.069, "Rh 4d": 0.28, "Ge 4s": 0.002, "Ge 4p": 0.082, "B 2p": 0.071}}, "structure": {"cell": {"a": 9.297, "c": 2.892}, "sites": [["Mn", "4g", 0.1753, 0.6753, 0], ["Rh", "2c", 0, 0.5, 0.5], ["Rh", "8j", 0.072, 0.2127, 0.5], ["Ge", "2a", 0, 0, 0], ["B", "4g", 0.3746, 0.8746, 0]], "relaxed_in": "r²SCAN", "starting_structure": "a calculated one from the Alexandria database"}, "ground_state": {"method": "r²SCAN", "program": "our DFT code", "energy_above_hull_meV_per_atom": 0, "magnetic_order": "antiferromagnetic"}, "notes_on_the_results": {"notes": ["Within 1.5 eV of the Fermi level the density of states, per eV and atom and averaged over about 0.1 eV, is highest (1.28) at the lower end of that range. Within 1.5 eV of the Fermi level it is lowest (0.18) at −0.05 eV."]}, "run_times": {"this_property": ["Our DFT code, r²SCAN single point with density of states (40 atoms, 96 k-points, 588-point k-mesh for the density of states, spin-polarised): 6.9 min on 16 vCPUs (Intel Xeon)."]}}